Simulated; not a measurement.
{"step": "Hf(cyclo[CCHCHCHCH])(Cp)* → Hf(Cp)* + cyclo[CCHCHCHCH]*", "abbreviations": {"Cp": "cyclopentadienyl, C5H5"}, "face": "HfN(100)", "about": "Part of a network of reactions for the thermal atomic layer deposition of HfN on itself. The slab was cut from the crystal at rev-vdW-DF2's lattice (a = 4.529 Å), and is 6.9 Å thick, with its lowest 50% of atoms held and Hf and N outermost. In rev-vdW-DF2 it had the lowest surface energy of 6 endings with the film's own formula, of 6 low-index faces that aren't polar, each in its smallest cell. In rev-vdW-DF2's tests of this slab with Cl, CO and an adatom, a finer k-mesh than the energies' moved an energy of adsorption by up to 0.02 eV (1.1%), a wider cell (where the site was the same) by 0.01 eV (0.6%), and more held layers by 0.07 eV (3.0%), where the percentages are of those energies' mean size. Its low work function can bring the program's warning of density in the vacuum, but 7.5 Å more vacuum moved the energies of NH₃, NH₂ and Br by at most 0.001 eV (0.1% of their binding). Vibrations are taken on a rigid slab, so by the reduced mass the stretch of a bond to one of its N, other than H's, can be a quarter or more too low.", "method": "Plane-wave PAW DFT in our DFT code. rev-vdW-DF2 made the structures and vibrations, from starts that learned potentials proposed, and r²SCAN+rVV10, optB88-vdW and RPBE are single points on those structures. optB88-vdW is close kin to rev-vdW-DF2, so their agreement shows little, and RPBE has no dispersion, so it binds large fragments too weakly. A star marks what is adsorbed. Each fragment is alone in its cell on a clean face, where a film that grows is crowded and rough. Energies are electronic, with no zero-point energy unless they say so. The slab is Hf60N60, with its lowest 60 atoms held, in a cell of 1.54 nm² by 25 Å, with a dipole correction. Its k-mesh is 2×2 shifted for structures and 3×3 shifted for energies, which are extrapolated from a Gaussian smearing of 0.2 eV. Each energy had a search for lower electronic states. rev-vdW-DF2's also tested for a magnet, and the other methods have spin only where it found one. Wavenumbers are with the slab held still, so by the reduced mass the stretch of a bond to one of its atoms is too low, by up to about half where that atom is much the lighter. Reactants and products are each at their lowest found, and apart, from runs that aren't among those timed here. Atoms count as bonded within 1.22 times the sum of their covalent radii plus 0.1 Å, and hollows of different stacking aren't told apart.", "search": "The learned potential PET-MAD began 32 scans, and refined the lowest, which it also tried at 24 other places. Another learned potential climbed from 32 copies of the lowest tops. DFT tried 2 of the lowest paths, and a lower one may exist. Moves between sites and conformers are taken to be faster than the step. One calculator jumped between all these structures, which is the likely cause of any warning on its trajectory's energy.", "known_errors": ["Against 15 barriers of small molecules on Ru, Rh, Ir and NiAl, derived from measurements (three are those of functionals that match molecular beams, one of them RPBE), the mean absolute error was 0.41 eV (46% of the mean size) in rev-vdW-DF2, 0.50 (55%) in r²SCAN+rVV10, 0.35 (39%) in optB88-vdW and 0.16 (18%) in RPBE. On average rev-vdW-DF2 put the 7 from the gas 0.56 eV (77%) too low, the 5 splittings on the surface 0.29 eV (31%) too low and the 3 recombinations 0.28 eV (22%) too high. In rev-vdW-DF2, 29 differences between them of over 0.2 eV (0.87 on average) were 58% off, and 86% had the right sign. So rev-vdW-DF2 missed our pass mark (0.2 eV and 25%, with differences under 50% off and 85% right in sign). RPBE met it. Trends between faces are barely tested. No measured case had a halogen, a precursor or a large ligand, or was on Mo or a silicide.", "In all 26 whole reactions that were checked against tabulated enthalpies (of metal halides, carbonyls and RuO₄), all four methods put the way from the gaseous precursor to the film too far uphill, by a mean 1.6 to 1.9 eV a molecule (47% to 57% of the mean size). Their spread doesn't show this error, and how it's shared among the steps is unknown.", "A random 162 steps were searched again on PET-MAD alone, about three times as hard and from another seed. In rev-vdW-DF2 its top was over 0.1 eV lower (about 14% of a typical barrier) in 24, and that much higher in 11. Only 10 of the lower ones were converged saddles that lead to the products, and those were at most 0.5 eV lower.", "As a test of the program alone, VASP made r²SCAN+rVV10 single points on the same structures for 1099 steps of smaller fragments without spin. Its barriers differed from our DFT code's by a mean 0.004 eV (0.6% of their mean size), and by at most 0.03."], "outcome": "The top is a saddle that was converged on DFT's forces, with a negative curvature along its mode. DFT relaxations from its two sides gave the structures before and after it. Those could stop at 0.05 eV/Å, so either may be a shelf and no true minimum. It's the highest point of a path of several stages, not all of which DFT followed.", "top_above_the_reactants_eV": {"rev-vdW-DF2": 1.67, "r²SCAN+rVV10": 1.53, "optB88-vdW": 1.64, "RPBE": 1.49, "range": "0.18 eV, 11% of their mean size (0.14 eV without RPBE)"}, "reaction_energy_eV": {"rev-vdW-DF2": 1.2, "r²SCAN+rVV10": 1.05, "optB88-vdW": 1.14, "RPBE": 0.82, "range": "0.38 eV, 36% of their mean size (0.15 eV without RPBE)", "signs": "agree"}, "rates": {"about": "By transition-state theory, at kT/h over the highest in free energy of the top and the two sides, with no tunnelling, diffusion or count of equivalent paths. Where two fragments meet, a constant is per site, and is to be multiplied by both coverages. The adsorbate's atoms vibrate harmonically on a rigid slab, with imaginary modes and those under 50 cm⁻¹ raised to that, which understates the entropy of what is loosely bound.", "°C": [200, 300, 400], "forward": {"rev-vdW-DF2_zero_point_change_to_the_top_eV": -0.02, "rev-vdW-DF2_prefactor_over_the_top_at_300_°C_per_s": "3.0e+12", "log10_rate_constant_per_s": {"rev-vdW-DF2": [-5.2, -2.1, 0.1], "r²SCAN+rVV10": [-3.6, -0.8, 1.2], "optB88-vdW": [-4.8, -1.8, 0.4], "RPBE": [-3.3, -0.5, 1.4], "range": [1.9, 1.6, 1.3], "range_without_RPBE": [1.6, 1.3, 1.1]}}, "backward": {"rev-vdW-DF2_zero_point_change_to_the_top_eV": -0.02, "rev-vdW-DF2_prefactor_over_the_top_at_300_°C_per_s": "1.6e+12", "log10_rate_constant_per_s": {"rev-vdW-DF2": [7.3, 8.2, 8.8], "r²SCAN+rVV10": [7.3, 8.2, 8.8], "optB88-vdW": [7.1, 8.0, 8.6], "RPBE": [5.2, 6.4, 7.3], "range": [2.1, 1.8, 1.5], "range_without_RPBE": [0.2, 0.2, 0.2]}}}, "in_rev-vdW-DF2": {"apart": {"Hf(cyclo[CCHCHCHCH])(Cp)*": "Hf to 4 Hf and 1 N; C to 1 Hf (×2)", "Hf(Cp)*": "Hf to 4 Hf and 1 N", "cyclo[CCHCHCHCH]*": "C to 1 Hf (×3)"}, "along_the_path": {"before": {"eV_against_the_top_on_the_structures_mesh": -1.63, "parting_Hf1–C12_Å": 2.32, "bonded": "Hf to 4 Hf and 1 N; C to 1 Hf (×2)"}, "top": {"eV_against_the_top_on_the_structures_mesh": 0.0, "parting_Hf1–C12_Å": 4.22, "bonded": "Hf to 4 Hf and 1 N; C to 2 Hf (×2); C to 1 Hf (×3)"}, "after": {"eV_against_the_top_on_the_structures_mesh": -0.4, "parting_Hf1–C12_Å": 5.11, "bonded": "Hf to 4 Hf and 1 N; C to 1 Hf (×3)"}}, "at_the_top": {"bonds_to_the_slab_Å": {"Hf1–N(s)": [2.13], "Hf1–Hf(s)": [3.06, 3.12, 3.15, 3.17], "C12–Hf(s)": [2.4, 2.68], "C13–Hf(s)": [2.56], "C15–Hf(s)": [2.71], "C17–Hf(s)": [2.69], "C19–Hf(s)": [2.66, 2.85]}, "own_bonds_Å": {"Hf1–C2": 2.5, "Hf1–C4": 2.51, "C2–C4": 1.42, "Hf1–C6": 2.53, "C4–C6": 1.42, "Hf1–C8": 2.53, "C6–C8": 1.42, "Hf1–C10": 2.51, "C2–C10": 1.43, "C8–C10": 1.42, "C12–C13": 1.44, "C13–C15": 1.43, "C15–C17": 1.43, "C12–C19": 1.45, "C17–C19": 1.43}, "bader_charge_e": -1.01, "bader_charges_e": {"Hf1": 0.91, "C2": -0.17, "C4": -0.16, "C6": -0.16, "C8": -0.16, "C10": -0.17, "C12": -0.47, "C13": -0.22, "C15": -0.21, "C17": -0.2, "C19": -0.21}, "work_function_eV": {"clean": 2.87, "with_it": 3.52}, "d_band_centre_of_the_bonded_atoms_when_clean_eV": 1.44, "moment_of_the_cell_μB": 1.28, "largest_move_of_a_slab_atom_Å": 0.29, "wavenumbers_cm-1": "51i 42 50 52 88 99 116 127 143 221 261 266 271 277 307 568 592 594 613 688 711 751 758 762 767 781 794 825 827 830 844 863 974 984 999 1002 1024 1049 1055 1062 1113 1116 1243 1245 1300 1341 1348 1357 1364 1420 1422 2871 3036 3042 3060 3122 3126 3138 3140 3150", "structure_Å": "Hf1 0.00 0.00 2.08; C2 -0.47 -1.24 4.19; H3 -0.91 -2.24 4.13; C4 -1.20 -0.02 4.28; H5 -2.28 0.09 4.26; C6 -0.25 1.04 4.37; H7 -0.49 2.10 4.45; C8 1.05 0.48 4.33; H9 1.98 1.03 4.37; C10 0.92 -0.93 4.22; H11 1.74 -1.65 4.19; C12 -3.99 1.37 2.06; C13 -2.99 2.38 2.27; H14 -1.90 2.20 2.38; C15 -3.58 3.67 2.46; H16 -3.08 4.56 2.86; C17 -5.00 3.48 2.47; H18 -5.72 4.20 2.87; C19 -5.23 2.08 2.26; H20 -6.21 1.62 2.38; Hf(s) -1.31 -1.87 -0.05; Hf(s) 1.89 -1.09 -0.06; Hf(s) -2.14 1.28 0.12; Hf(s) 1.05 2.09 -0.04; N(s) -0.12 0.10 -0.05; Hf(s) -5.10 0.54 0.10; Hf(s) -2.85 4.37 -0.05; Hf(s) -5.93 3.60 -0.05"}}, "notes": ["Whatever has over nine atoms other than H is in a wider cell than the rest. Each energy is taken against its own cell's clean slab."], "run_times": ["a search for a fragment's poses with the learned potential PET-MAD (140 atoms): 1,295 s on 16 vCPUs (Intel Xeon).", "a search for a step's saddles with the learned potential PET-MAD (140 atoms): 3,722 s on 16 vCPUs (Intel Xeon).", "rev-vdW-DF2 search for a saddle and its ends in our DFT code, with the learned potential PET-MAD choosing the steps, 2 runs (140 atoms): 1,698 to 13,573 s each on 16 vCPUs (Intel Xeon).", "rev-vdW-DF2 relaxation of a slab in our DFT code (120 atoms): 125 s on 16 vCPUs (AMD EPYC).", "a run of our DFT code that needed more memory (120 atoms): 1,107 s on 16 vCPUs (Intel Xeon).", "rev-vdW-DF2 single point on a slab in our DFT code, with a search for lower electronic states, 2 runs (120 to 140 atoms): 663 to 928 s each on 32 vCPUs (AMD EPYC).", "r²SCAN+rVV10 single point on a slab in our DFT code, with a search for lower electronic states (120 atoms): 899 s on 16 vCPUs (Intel Xeon).", "optB88-vdW single point on a slab in our DFT code, with a search for lower electronic states (120 atoms): 219 s on 16 vCPUs (AMD EPYC).", "RPBE single point on a slab in our DFT code, with a search for lower electronic states (120 atoms): 162 s on 16 vCPUs (AMD EPYC).", "rev-vdW-DF2 single point on a slab in our DFT code, with a search for lower electronic states (120 atoms): 70 s on 16 vCPUs (AMD EPYC).", "searches for saddles and their ends with a learned potential, and not DFT (140 atoms): 30 s on one shared H100.", "r²SCAN+rVV10 single point on a slab in our DFT code, with a search for lower electronic states (140 atoms): 1,231 s on 32 vCPUs (AMD EPYC).", "optB88-vdW single point on a slab in our DFT code, with a search for lower electronic states (140 atoms): 1,154 s on 32 vCPUs (AMD EPYC).", "RPBE single point on a slab in our DFT code, with a search for lower electronic states (140 atoms): 484 s on 32 vCPUs (AMD EPYC).", "rev-vdW-DF2 force constants of an adsorbate by finite differences in our DFT code, 4 runs (140 atoms): 2,523 to 4,299 s each on 16 vCPUs (AMD EPYC, Intel Xeon)."]}